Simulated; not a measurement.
{"formula": "MnGe3Br8", "space_group": "R-3m", "property": "magnetic ordering temperature, exchange couplings and magnons", "method": {"name": "r²SCAN+U+rVV10 (U = 1.7 eV on Mn) fit to collinear orders' energies, with a classical Monte Carlo", "program": "The DFT code and UppASD 6.0.2", "known_error": "On oxides and fluorides with a U it was mostly too low, and came within a quarter of the measured ordering temperature for 7 of 9 in our first test but only 1 of 11 in a second, where it gave 0.1 to 2 times the measured one, and it was far too high for a ferromagnetic iodide."}, "notes": ["The couplings are from the energies of collinear orders, with the relaxed crystal held. 6 runs were made, in cells of up to 24 atoms. The k-meshes have 15 to 18 points.", "The Curie–Weiss temperature is much rougher than an ordering temperature, and can have the wrong sign where couplings compete.", "A coupling's neighbours are the number of such pairs that an atom of its first site has, on average.", "With the same couplings, quantum spins S would have mean-field and Curie–Weiss temperatures (S + 1)/S times as large as these classical ones.", "With a U the couplings and magnons may still be too strong. Classical spins order too low, which can hide that in the temperature.", "The remaining notes are on the crystal's structure and ground state.", "In our tests on five chlorides and bromides, the gap in r²SCAN with a U was up to 1.5 eV too narrow.", "r²SCAN+U+rVV10 can choose the wrong magnetic order, or give one to a crystal that really has none."], "caution": "Some of these results are doubtful; see the notes after them.", "structure": {"cell": {"a": 7.941, "c": 18.941}, "sites": [["Mn", "3a", 0, 0, 0], ["Ge", "9e", 0.5, 0, 0], ["Br", "6c", 0, 0, 0.248], ["Br", "18h", 0.161, 0.839, 0.0825]], "relaxed_in": "r²SCAN+U+rVV10 (U = 1.7 eV on Mn)", "starting_structure": "a calculated one from the Alexandria database"}, "values": {"neel_temperature_K": 0.65, "mean_field_temperature_K": 1.9, "curie_weiss_temperature_K": -5.7, "model_keeps_the_order": true, "magnon_bandwidth_meV": 0.39, "fastest_magnon_speed_km_per_s": 0.33, "mean_spins_with_what_they_induce_μB": {"Mn": 5.0}, "chief_couplings": [{"pair": "Mn–Mn", "distance_Å": 7.8, "neighbours": 6, "spins": "67% opposed", "J_meV": -0.13}, {"pair": "Mn–Mn", "distance_Å": 7.94, "neighbours": 6, "spins": "67% opposed", "J_meV": -0.12}]}, "ground_state": {"method": "r²SCAN+U+rVV10", "program": "dft", "energy_above_hull_meV_per_atom": 14, "magnetic_order": "antiferromagnetic"}, "notes_on_the_results": {"notes": ["They are fitted to E = −Σ J e·e over pairs of unit vectors, so a positive J favours parallel spins. There are 2 couplings, out to 7.9 Å, which take in those of longer bonds. The fit misses the energies by 0.02 meV per spin, where those energies span 0.99 meV per spin.", "All of one atom's couplings add up to: Mn +0.49 meV. In such a sum each counts as positive where it favours this order. In the model, parallel spins lie 0.99 meV per spin above this order, with the structure held.", "Cooled in UppASD, the model ends in a spiral or canted state, under 0.01 meV per spin below this order. That gain is only 0.1% of the cooled state's energy. In that state the Mn–Mn pairs at 7.80 Å that are parallel in this order have a mean cosine of +0.87, and the Mn–Mn pairs at 7.80 Å that are opposed in this order have a mean cosine of −0.97. That is so near to this order that it counts as the same.", "In one direction its order has next to no stiffness, since its layers or chains are hardly coupled or since couplings cancel, and a lone layer or chain of such spins never quite orders. So the Monte Carlo's figure is only an estimate: the temperature at which the order spreads across the finite sample that was simulated, or across one of its layers. Whether and where the real crystal orders would depend on its anisotropy and on quantum fluctuations, which are left out. Couplings that oppose this order cancel 50% of those that favour it. The Monte Carlo's figure is sensitive to errors in that share.", "The magnons are from linear spin-wave theory without anisotropy. The long waves' speed in the slowest direction couldn't be settled.", "The remaining notes are on the crystal's structure and ground state.", "The crystal's relaxation began in space group C2/m with 12 atoms in the primitive cell, and ended within 0.03 Å of the higher symmetry of space group R-3m.", "The spins lie 7.8 Å or more apart and hardly couple, so they would be paramagnetic at all but the lowest temperatures."]}, "run_times": {"this_property": ["r²SCAN+U+rVV10 single point, 6 runs (24 atoms, spin-polarised): from 11 s (15 k-points) to 24 s (18 k-points) on 16 vCPUs (Intel Xeon), summing to 88 s.", "UppASD, classical Heisenberg Monte Carlo temperature scan with the model's ground state and spin waves (2 spins and 12 couplings per cell, supercells of some thousands of spins): 23 s on 16 vCPUs (Intel Xeon).", "Together these used 30 vCPU-minutes."]}}